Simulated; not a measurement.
{"formula": "K3TlTh2Se6", "space_group": "C2/m", "property": "Bader charges", "method": {"name": "r²SCAN+rVV10, with Bader's analysis of the density", "program": "our DFT code", "known_error": "In our tests on over 100 crystals, our DFT code's and VASP's mean charges of an element differed by 0.01 e in the median, and by about 0.3 e at most, in perchlorates, where our DFT code's match a calculation with all the electrons."}, "notes": ["Sites are numbered by element in the order of the structure's list, and are given only where an element's atoms differ by 0.05 e or more.", "A Bader charge is not an oxidation state: in a salt it's usually smaller, and in an alloy it also counts how the atoms share the space.", "Our own script averages the atoms' charges, and gives any maximum of the density on a bond between two like atoms of a non-metal or metalloid to those atoms.", "The values leave out spin–orbit coupling.", "The remaining notes are on the crystal's structure and ground state.", "The gap in r²SCAN+rVV10 is typically 20 to 30% too narrow, by our tests."], "values": {"mean_charges_e": {"K": 0.81, "Tl": 0.5, "Th": 2.23, "Se": -1.23}, "charges_of_unlike_sites_e": {"Se1": -1.24, "Se2": -1.28, "Se3": -1.17}, "mean_basin_volumes_Å3": {"K": 22.1, "Tl": 31.7, "Th": 22.7, "Se": 39.9}}, "structure": {"cell": {"a": 19.528, "b": 4.369, "c": 9.222, "beta": 103.34}, "sites": [["K", "2a", 0, 0, 0], ["K", "4i", 0.3473, 0, 0.6634], ["Tl", "2c", 0, 0, 0.5], ["Th", "4i", 0.335, 0, 0.1698], ["Se", "4i", 0.1751, 0, 0.6262], ["Se", "4i", 0.1762, 0, 0.0584], ["Se", "4i", 0.4795, 0, 0.2366]], "relaxed_in": "r²SCAN+rVV10", "starting_structure": "a calculated one from the Alexandria database"}, "ground_state": {"method": "r²SCAN+rVV10", "program": "our DFT code", "energy_above_hull_meV_per_atom": 36, "magnetic_order": "none"}, "run_times": {"this_property": ["Our DFT code, r²SCAN+rVV10 single point with Bader charges (12 atoms, 108 k-points): 13 s on 16 vCPUs (Intel Xeon)."]}}